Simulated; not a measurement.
{"formula": "BaUMoO6", "space_group": "C2/c", "property": "orbital make-up of the electronic states", "method": {"name": "r²SCAN+U (U = 1 eV on uranium and 2.7 eV on Mo), with Löwdin's projections of the states", "program": "dft", "known_error": "We haven't tested it with a U on an f shell, and without a U another choice of orbitals often changes a share by 10 to 60% of itself, and typically moves a centre by 0.1 eV, or by 0.3 for an early metal's d and 0.7 for a metal's p."}, "notes": ["The DFT code projects the states on free atoms' orbitals, made orthogonal by Löwdin's method, and our own script averages over energy, so counts and shares are approximate.", "A shell's centre is the mean energy of the middle 80% of its filled states, over all its element's atoms, and its marks are the means around their 10% and 90% points. Its count includes its share of the bonds, so a formally empty shell has one too.", "What a shell has below the lowest energy that is counted, as in the 2s bands of N, O and F, is left out, so its count can be short.", "Energies are from the valence-band top, and states are counted down to −12 eV, or −17 for Ba 5p. A shell may have gaps between its marks, so its centre is a mean and needn't be a level. Weight in a distant band can pull a mark far out, and the centre too.", "The U lowers the filled states of the shell that it acts on and raises the empty ones, so these figures depend on its size.", "In reality the 5f states of U are much changed by spin–orbit coupling and by correlation, which are left out, so their figures are only a rough guide.", "The shares of the highest filled and the lowest empty state are means over any states that are degenerate with them. Those within 0.3 eV can differ, since a flatter band nearby can outweigh that state.", "The rest of the states lies in shells that aren't named, such as most elements' outer s, or in no orbital, as between the atoms. Most metals' empty p shells aren't projected on, so their neighbours' counts and shares take in part of that weight.", "The empty d shell of Ba is projected on for the shares, and not for the counts.", "The d shells of Ba and U are wide enough to take in part of the neighbours' states, so their weight in the filled states can be too high.", "These states are calculated without spin–orbit coupling, which would split Ba 5p.", "The remaining notes are on the crystal's structure and ground state.", "The gap in r²SCAN+U may be too narrow, but a U on Mo or W can also open a gap in a crystal that is really a metal.", "r²SCAN+U can choose the wrong magnetic order, or give one to a crystal that really has none.", "With a U, an order of the d orbitals can distort a crystal far more than it really does."], "caution": "The crystal's structure or ground state is in some doubt; see the notes after the results.", "values": {"filled_shells": {"Ba 5p": {"electrons_per_atom": 5.9, "centre_eV": -11.74, "lower_mark_eV": -11.8, "upper_mark_eV": -11.0}, "U 6d": {"electrons_per_atom": 1.7, "centre_eV": -4.78, "lower_mark_eV": -5.7, "upper_mark_eV": -3.1}, "U 5f": {"electrons_per_atom": 2.4, "centre_eV": -3.12, "lower_mark_eV": -4.7, "upper_mark_eV": -1.3}, "Mo 4d": {"electrons_per_atom": 3.7, "centre_eV": -3.76, "lower_mark_eV": -5.7, "upper_mark_eV": -0.2}, "O 2p": {"electrons_per_atom": 4.8, "centre_eV": -3.64, "lower_mark_eV": -5.4, "upper_mark_eV": -2.1}}, "shares_within_0.3_eV_of_the_valence_band_top_percent": {"Mo 4d": 47, "O 2p": 36, "U 5f": 10, "U 6d": 2, "Ba 5d": 2, "the rest": 3}, "shares_within_0.3_eV_of_the_conduction_band_bottom_percent": {"U 5f": 96, "O 2p": 3, "Mo 4d": 1}, "shares_of_the_highest_filled_state_percent": {"O 2p": 46, "Mo 4d": 41, "U 5f": 8, "U 6d": 1, "Ba 5d": 1, "the rest": 3}, "shares_of_the_lowest_empty_state_percent": {"U 5f": 97, "O 2p": 1, "Ba 5d": 1}}, "structure": {"cell": {"a": 5.68, "b": 9.456, "c": 11.308, "beta": 91.5}, "sites": [["Ba", "4a", 0, 0, 0], ["U", "4e", 0, 0.3335, 0.25], ["Mo", "4e", 0, 0.6769, 0.25], ["O", "8f", 0.1267, 0.4973, 0.8455], ["O", "8f", 0.1828, 0.1937, 0.8511], ["O", "8f", 0.1899, 0.1879, 0.347]], "relaxed_in": "r²SCAN+U (U = 1 eV on uranium and 2.7 eV on Mo)", "starting_structure": "a calculated one from the Alexandria database"}, "ground_state": {"method": "r²SCAN+U", "program": "dft", "energy_above_hull_meV_per_atom": 126, "magnetic_order": "antiferromagnetic"}, "notes_on_the_results": {"notes": ["The highest energy at which Ba 5p holds most of the states is −11.59 eV, and the next band begins 5.55 eV above that.", "The remaining notes are on the crystal's structure and ground state.", "The crystal's relaxation began in space group P-31c with 18 atoms in the primitive cell, and didn't keep that symmetry.", "The electrons with a U may settle in several states, and this is the lowest that a search found in this cell.", "The ground state's band edges weren't searched for again with spin–orbit coupling, so its gap with that may be too wide."]}, "run_times": {"this_property": ["r²SCAN+U single point with density of states, 2 runs (36 atoms, 45 k-points, 490-point k-mesh for the density of states, spin-polarised): 13 to 15 min each on 16 vCPUs (Intel Xeon).", "Of these, the runs added for the analysis of the shells (methods run: r²SCAN+U) used 4.1 vCPU-hours.", "Of these, the runs added for the analysis of the band edges (methods run: r²SCAN+U) used 3.5 vCPU-hours.", "A calculation may also rest on runs that weren't added for it."]}}